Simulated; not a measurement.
{"material": "Ni on CdZnTe₂(001)", "family": "semiconductors under one contact", "design": {"semiconductor": "CdZnTe2", "face": "(001)", "contact": "Ni"}, "name": "Ni on CdZnTe₂(001)", "semiconductor": "CdZnTe2", "semiconductor_face": "(001)", "contact": "Ni", "contact_structure": "fcc", "contact_space_group": "Fm-3m", "spin": "collinear, started from parallel moments", "terminating_element": null, "segregated_element": null, "method": "Periodic cells of alternating semiconductor and contact, each with two interfaces and its own orientation of the contact, which takes the strain. The learned potential PET-MAD chose each cell's endings and arrangement. Our DFT code then relaxed all but the semiconductor's middle in r²SCAN (PAW, 480 eV). A barrier joins r²SCAN's Fermi level to the bulk's HSE06 band edges through the electrostatic potential in that middle, with spin–orbit coupling in the valence edge. It and the interface energy are means of the cell's two interfaces. The interface energy is against the bulk semiconductor and the strained contact, whose strain energy is r²SCAN's, at the chemical potentials given, which are in the middle of any range that is left free, and against the pure element for any added atoms. What any stress in that crystal adds to their difference is taken out. The comparison with measurements doesn't test that strain energy. The interface energy with no reservoir has each cell at the potentials that favour it least, of those that the two crystals allow with the difference between the two mixed elements held as given. A relaxation has settled once its forces are under 0.12 eV/Å and the next step promises under 0.03 eV, or once they are under 0.35 eV/Å and two steps have gained under 0.03 eV.", "check_against_measurements": {"summary": "The calculated electron barriers were compared with 84 published values, for cleanly laid metals and a few silicides on 16 semiconductors, and their difference between two semiconductors under one contact was 0.42 eV off (root mean square), or 0.38 eV without two partly finished cases. Diamond, SiC, GaN and ZnO were then set aside, as their barriers had been 0.6 to 1.2 eV off in separate checks of changing the contact, and on the other eleven it was 0.30 eV off, against 0.58 eV for predicting none, with barriers that were 0.16 eV too low on average, and nearly 0.4 eV on ZnS, ZnTe and CdTe. The difference between two contacts on one III–V crystal was worse than predicting none, and so was that between two nitrides or other such compounds on Si or Ge. On Ge, counting a later comparison, six of the seven contacts that were calculated under 0.35 eV measure 0.49 to 0.60. The ordered alloys, InAs, GaSb, AlSb, AlP, BP, BAs, BeTe, CdSe, the polar faces of CdS, compound contacts on any of these but Si and Ge, hole barriers, interface energies and the effect of changing the face are unchecked.", "properties": {"electron barrier": {"bar": "missed, with an error in a change of 0.42 eV, against a bar of 0.40 and 1.50 for predicting no change, once two partly finished cases are counted", "least_change_taken_as_resolved": "0.45 eV"}}, "failed": {"a barrier's change between two contacts on one III–V crystal": "an error in a change of 0.22 eV, against a bar of 0.40 and 0.17 for predicting no change", "a barrier's change between two nitrides or other such compounds on Si or Ge": "an error in a change of 0.36 eV, against a bar of 0.40 and 0.26 for predicting no change"}}, "notes": ["every interface is clean and at 0 K; the search lets the outer 3 to 4 Å of each crystal mix, which for a reactive metal can take up most or all of the contact, as that may be only 11 Å thick", "the search is short and can miss the lowest arrangement, and the barriers have no image lowering or band bending", "the k-mesh is shifted to leave out the zone's centre, so states at a band's very edge aren't sampled; a negative barrier means that the Fermi level lies in the band, and its size is rough", "VASP supplied the band edges' small steps from the k-mesh to the true extrema, and the spin–orbit shift", "the two mixed elements' chemical potentials differ as the energies of formation of CdTe and ZnTe do, or as nearly as the contact allows", "CdZnTe₂ is an ordered crystal, which stands for the alloy with equal parts", "a parent compound's calculated gap is 0.2 to 0.4 eV too narrow, so this crystal's is probably narrower than the real alloy's"], "caution": "Some of these results are doubtful; see the notes after them.", "electron_barrier_eV": 0.78, "hole_barrier_eV": 0.69, "hse06_band_gap_eV": 1.48, "interface_energy_J_per_m2": 1.26, "interface_energy_with_no_reservoir_J_per_m2": 1.43, "values_are": "means over the cells", "cells_without_a_result": 2, "barrier_standard_error_eV": 0.1, "barrier_standard_error_is": "from the 0.14 eV by which such a contact's cells usually scatter", "chemical_potentials_against_the_elements_eV": {"Cd": -0.56, "Zn": -0.56, "Te": -0.56, "Ni": 0.0}, "cells": [{"contact_face": "(100)", "contact_strains_percent": [0.8, 0.8], "area_angstrom2": 79.8, "formula": "Cd16Ni101Te36Zn18", "electron_barrier_eV": 0.82, "hole_barrier_eV": 0.66, "interface_energy_J_per_m2": 1.24, "rough_electron_barriers_at_the_semiconductors_upper_and_lower_faces_from_the_field_in_its_middle_eV": [0.74, 0.89], "k_mesh": [4, 4, 1], "largest_force_eV_per_angstrom": 0.043, "relaxation_settled": true, "thickest_mixed_layer_angstrom": 0.1, "contact_atoms": 101, "contact_atoms_over_3.6_angstrom_from_the_semiconductors": 60, "structure_from_the_learned_potential": {"lattice_angstrom": [[8.936, 0.0, 0.0], [0.0, 8.936, 0.0], [-2.201, -0.839, 39.694]], "species": ["Ni", "Ni", "Ni", "Ni", "Ni", "Ni", "Ni", "Ni", "Ni", "Ni", "Ni", "Ni", "Ni", "Ni", "Ni", "Ni", "Ni", "Ni", "Ni", "Ni", "Ni", "Zn", "Ni", "Te", "Ni", "Te", "Te", "Te", "Cd", "Cd", "Cd", "Cd", "Te", "Te", "Te", "Te", "Zn", "Zn", "Zn", "Zn", "Te", "Te", "Te", "Te", "Cd", "Cd", "Cd", "Cd", "Te", "Te", "Te", "Te", "Zn", "Zn", "Zn", "Zn", "Te", "Te", "Te", "Te", "Cd", "Cd", "Cd", "Cd", "Te", "Te", "Te", "Te", "Zn", "Zn", "Zn", "Zn", "Te", "Te", "Te", "Te", "Cd", "Cd", "Cd", "Cd", "Te", "Te", "Te", "Te", "Zn", "Zn", "Te", "Te", "Zn", "Te", "Zn", "Zn", "Te", "Ni", "Ni", "Ni", "Ni", "Ni", "Ni", "Ni", "Ni", "Ni", "Ni", "Ni", "Ni", "Ni", "Ni", "Ni", "Ni", "Ni", "Ni", "Ni", "Ni", "Ni", "Ni", "Ni", "Ni", "Ni", "Ni", "Ni", "Ni", "Ni", "Ni", "Ni", "Ni", "Ni", "Ni", "Ni", "Ni", "Ni", "Ni", "Ni", "Ni", "Ni", "Ni", "Ni", "Ni", "Ni", "Ni", "Ni", "Ni", "Ni", "Ni", "Ni", "Ni", "Ni", "Ni", "Ni", "Ni", "Ni", "Ni", "Ni", "Ni", "Ni", "Ni", "Ni", "Ni", "Ni", "Ni", "Ni", "Ni", "Ni", "Ni", "Ni", "Ni", "Ni", "Ni", "Ni", "Ni", "Ni", "Ni"], "cartesian_positions_angstrom": [[5.17, 1.041, -15.343], [3.836, 7.9, -15.329], [0.365, 7.266, -15.287], [3.099, 2.454, -15.298], [8.638, 1.706, -15.288], [6.539, 3.129, -15.288], [2.448, 5.866, -15.278], [7.249, 8.61, -15.279], [1.748, 0.36, -15.28], [5.881, 6.516, -15.275], [4.483, 4.506, -15.25], [1.091, 3.827, -15.23], [7.94, 5.193, -15.207], [3.534, 0.669, -13.607], [5.456, 8.232, -13.6], [2.226, 7.551, -13.597], [6.784, 1.417, -13.575], [4.215, 6.214, -13.575], [7.503, 6.908, -13.526], [1.515, 2.08, -13.482], [0.046, 8.904, -13.469], [0.712, 5.774, -13.444], [6.235, 4.839, -13.41], [8.334, 3.337, -13.383], [2.666, 4.314, -13.365], [4.672, 2.852, -13.33], [7.099, 8.729, -11.805], [1.892, 0.23, -11.8], [2.55, 6.098, -11.321], [6.67, 5.899, -11.071], [2.1, 3.19, -11.019], [6.634, 2.914, -10.788], [0.121, 6.556, -9.424], [4.504, 6.66, -9.32], [4.331, 2.305, -9.305], [8.922, 2.316, -9.243], [0.008, -0.127, -7.918], [0.007, 4.521, -7.783], [4.466, 0.002, -7.859], [4.462, 4.492, -7.796], [6.702, 8.936, -6.376], [6.702, 4.468, -6.376], [2.234, 0.0, -6.376], [2.234, 4.468, -6.376], [6.702, 6.702, -4.653], [6.702, 2.234, -4.653], [2.234, 6.702, -4.653], [2.234, 2.234, -4.653], [8.936, 6.702, -2.929], [0.0, 2.234, -2.929], [4.468, 6.702, -2.929], [4.468, 2.234, -2.929], [0.0, 0.0, -1.464], [0.0, 4.468, -1.464], [4.468, 0.0, -1.464], [4.468, 4.468, -1.464], [6.702, 8.936, 0.0], [6.702, 4.468, 0.0], [2.234, 0.0, 0.0], [2.234, 4.468, 0.0], [6.702, 6.702, 1.724], [6.702, 2.234, 1.724], [2.234, 6.702, 1.724], [2.234, 2.234, 1.724], [8.936, 6.702, 3.447], [0.0, 2.234, 3.447], [4.468, 6.702, 3.447], [4.468, 2.234, 3.447], [0.0, 0.0, 4.912], [0.0, 4.468, 4.912], [4.468, 0.0, 4.912], [4.468, 4.468, 4.912], [6.702, 8.936, 6.376], [6.702, 4.468, 6.376], [2.234, 0.0, 6.376], [2.234, 4.468, 6.376], [6.55, 6.69, 8.073], [6.54, 2.261, 8.138], [2.334, 6.681, 8.093], [2.355, 2.232, 8.114], [8.9, 6.352, 9.55], [4.465, 7.094, 9.842], [0.014, 2.289, 9.761], [4.423, 2.291, 10.115], [8.81, 8.738, 10.273], [4.974, 6.26, 12.256], [7.263, 4.538, 12.35], [1.977, 5.4, 12.349], [4.182, 3.626, 12.409], [6.903, 8.391, 12.373], [4.478, 0.831, 12.416], [0.594, 2.894, 12.353], [1.494, 8.905, 12.502], [7.071, 6.426, 14.029], [0.201, 4.994, 14.066], [2.309, 3.59, 14.108], [5.01, 7.817, 14.133], [3.688, 5.686, 14.147], [1.627, 7.08, 14.168], [7.788, 2.901, 14.167], [5.671, 4.302, 14.176], [8.526, 8.49, 14.204], [6.373, 0.983, 14.206], [0.938, 1.6, 14.256], [3.072, 0.253, 14.291], [4.353, 2.273, 14.341], [7.451, 4.708, 15.842], [1.928, 5.356, 15.859], [5.387, 6.068, 15.86], [6.772, 8.103, 15.864], [8.813, 6.723, 15.861], [0.569, 3.32, 15.886], [3.353, 7.407, 15.895], [8.13, 1.26, 15.914], [4.0, 4.022, 15.919], [1.271, 8.781, 15.923], [6.089, 2.633, 15.93], [2.627, 1.966, 15.949], [4.723, 0.542, 15.959], [6.437, 0.896, 17.614], [7.797, 2.986, 17.598], [5.736, 4.364, 17.595], [7.111, 6.399, 17.58], [8.48, 8.446, 17.589], [0.912, 1.59, 17.604], [2.275, 3.669, 17.615], [0.222, 5.034, 17.588], [1.605, 7.067, 17.587], [2.986, 0.2, 17.609], [4.36, 2.289, 17.614], [3.665, 5.716, 17.599], [5.06, 7.758, 17.606], [8.142, 1.244, 19.3], [0.569, 3.313, 19.306], [7.449, 4.689, 19.302], [8.824, 6.742, 19.305], [1.263, 8.798, 19.296], [2.638, 1.929, 19.299], [4.014, 4.0, 19.301], [1.946, 5.373, 19.307], [3.325, 7.427, 19.304], [4.707, 0.557, 19.299], [6.08, 2.629, 19.297], [5.393, 6.057, 19.306], [6.768, 8.112, 19.302], [0.916, 1.586, 20.997], [2.297, 3.648, 20.994], [0.227, 5.026, 21.007], [1.607, 7.088, 21.004], [2.986, 0.216, 21.004], [4.365, 2.279, 21.002], [5.738, 4.336, 21.008], [3.677, 5.71, 20.998], [5.049, 7.775, 21.001], [6.421, 0.908, 20.999], [7.791, 2.966, 21.005], [7.103, 6.395, 21.007], [8.477, 8.462, 21.001], [2.634, 1.946, 22.69], [4.021, 3.992, 22.704], [1.961, 5.352, 22.69], [3.342, 7.418, 22.691], [4.71, 0.565, 22.702], [6.086, 2.63, 22.72], [7.449, 4.68, 22.73], [5.391, 6.044, 22.72], [6.76, 8.121, 22.702], [8.134, 1.248, 22.706], [0.571, 3.311, 22.7], [8.817, 6.74, 22.703], [1.253, 8.804, 22.696]]}, "structure_relaxed_in_r2scan": {"lattice_angstrom": [[8.936, 0.0, 0.0], [0.0, 8.936, 0.0], [-2.209, -0.839, 39.805]], "species": ["Ni", "Ni", "Ni", "Ni", "Ni", "Ni", "Ni", "Ni", "Ni", "Ni", "Ni", "Ni", "Ni", "Ni", "Ni", "Ni", "Ni", "Ni", "Ni", "Ni", "Ni", "Zn", "Ni", "Te", "Ni", "Te", "Te", "Te", "Cd", "Cd", "Cd", "Cd", "Te", "Te", "Te", "Te", "Zn", "Zn", "Zn", "Zn", "Te", "Te", "Te", "Te", "Cd", "Cd", "Cd", "Cd", "Te", "Te", "Te", "Te", "Zn", "Zn", "Zn", "Zn", "Te", "Te", "Te", "Te", "Cd", "Cd", "Cd", "Cd", "Te", "Te", "Te", "Te", "Zn", "Zn", "Zn", "Zn", "Te", "Te", "Te", "Te", "Cd", "Cd", "Cd", "Cd", "Te", "Te", "Te", "Te", "Zn", "Zn", "Te", "Te", "Zn", "Te", "Zn", "Zn", "Te", "Ni", "Ni", "Ni", "Ni", "Ni", "Ni", "Ni", "Ni", "Ni", "Ni", "Ni", "Ni", "Ni", "Ni", "Ni", "Ni", "Ni", "Ni", "Ni", "Ni", "Ni", "Ni", "Ni", "Ni", "Ni", "Ni", "Ni", "Ni", "Ni", "Ni", "Ni", "Ni", "Ni", "Ni", "Ni", "Ni", "Ni", "Ni", "Ni", "Ni", "Ni", "Ni", "Ni", "Ni", "Ni", "Ni", "Ni", "Ni", "Ni", "Ni", "Ni", "Ni", "Ni", "Ni", "Ni", "Ni", "Ni", "Ni", "Ni", "Ni", "Ni", "Ni", "Ni", "Ni", "Ni", "Ni", "Ni", "Ni", "Ni", "Ni", "Ni", "Ni", "Ni", "Ni", "Ni", "Ni", "Ni", "Ni"], "cartesian_positions_angstrom": [[5.179, 1.042, -15.371], [3.836, 7.907, -15.362], [0.374, 7.274, -15.321], [3.115, 2.458, -15.333], [8.644, 1.7, -15.322], [6.547, 3.128, -15.31], [2.45, 5.868, -15.315], [7.259, 8.608, -15.306], [1.755, 0.359, -15.311], [5.878, 6.529, -15.308], [4.487, 4.51, -15.295], [1.09, 3.816, -15.284], [7.94, 5.207, -15.255], [3.529, 0.668, -13.647], [5.468, 8.242, -13.634], [2.222, 7.56, -13.603], [6.805, 1.409, -13.575], [4.204, 6.215, -13.619], [7.503, 6.924, -13.552], [1.519, 2.07, -13.521], [0.048, 8.914, -13.502], [0.705, 5.773, -13.451], [6.228, 4.876, -13.439], [8.35, 3.348, -13.346], [2.657, 4.326, -13.377], [4.676, 2.862, -13.293], [7.089, 8.731, -11.784], [1.92, 0.233, -11.799], [2.544, 6.094, -11.31], [6.665, 5.877, -11.068], [2.114, 3.204, -11.02], [6.634, 2.904, -10.751], [0.113, 6.554, -9.411], [4.503, 6.652, -9.31], [4.328, 2.285, -9.285], [8.944, 2.314, -9.23], [0.003, -0.132, -7.911], [0.003, 4.519, -7.776], [4.466, -0.016, -7.853], [4.462, 4.484, -7.8], [6.702, 8.936, -6.376], [6.702, 4.468, -6.376], [2.234, 0.0, -6.376], [2.234, 4.468, -6.376], [6.702, 6.702, -4.653], [6.702, 2.234, -4.653], [2.234, 6.702, -4.653], [2.234, 2.234, -4.653], [8.936, 6.702, -2.929], [0.0, 2.234, -2.929], [4.468, 6.702, -2.929], [4.468, 2.234, -2.929], [0.0, 0.0, -1.464], [0.0, 4.468, -1.464], [4.468, 0.0, -1.464], [4.468, 4.468, -1.464], [6.702, 8.936, 0.0], [6.702, 4.468, 0.0], [2.234, 0.0, 0.0], [2.234, 4.468, 0.0], [6.702, 6.702, 1.724], [6.702, 2.234, 1.724], [2.234, 6.702, 1.724], [2.234, 2.234, 1.724], [8.936, 6.702, 3.447], [0.0, 2.234, 3.447], [4.468, 6.702, 3.447], [4.468, 2.234, 3.447], [0.0, 0.0, 4.912], [0.0, 4.468, 4.912], [4.468, 0.0, 4.912], [4.468, 4.468, 4.912], [6.702, 8.936, 6.376], [6.702, 4.468, 6.376], [2.234, 0.0, 6.376], [2.234, 4.468, 6.376], [6.548, 6.692, 8.058], [6.538, 2.256, 8.12], [2.312, 6.681, 8.077], [2.349, 2.228, 8.1], [8.892, 6.364, 9.529], [4.452, 7.091, 9.807], [0.012, 2.326, 9.717], [4.425, 2.306, 10.057], [8.822, 8.765, 10.184], [4.967, 6.269, 12.228], [7.238, 4.514, 12.323], [1.994, 5.373, 12.313], [4.182, 3.612, 12.364], [6.883, 8.399, 12.323], [4.479, 0.843, 12.36], [0.586, 2.88, 12.32], [1.524, 8.938, 12.436], [7.072, 6.416, 14.042], [0.206, 5.0, 14.065], [2.31, 3.582, 14.116], [5.012, 7.804, 14.147], [3.687, 5.697, 14.156], [1.622, 7.088, 14.146], [7.796, 2.908, 14.18], [5.66, 4.305, 14.177], [8.521, 8.483, 14.174], [6.378, 0.976, 14.206], [0.928, 1.594, 14.24], [3.074, 0.25, 14.261], [4.357, 2.27, 14.318], [7.456, 4.706, 15.844], [1.926, 5.362, 15.856], [5.382, 6.061, 15.866], [6.775, 8.105, 15.862], [8.815, 6.728, 15.856], [0.576, 3.31, 15.884], [3.352, 7.418, 15.89], [8.129, 1.258, 15.905], [4.004, 4.008, 15.918], [1.263, 8.782, 15.904], [6.087, 2.624, 15.925], [2.634, 1.959, 15.938], [4.715, 0.548, 15.948], [6.435, 0.898, 17.617], [7.799, 2.979, 17.601], [5.734, 4.358, 17.598], [7.114, 6.397, 17.586], [8.479, 8.449, 17.592], [0.914, 1.588, 17.606], [2.28, 3.662, 17.614], [0.225, 5.033, 17.593], [1.604, 7.074, 17.587], [2.982, 0.206, 17.611], [4.363, 2.283, 17.622], [3.665, 5.714, 17.601], [5.056, 7.761, 17.606], [8.143, 1.244, 19.327], [0.573, 3.314, 19.332], [7.446, 4.684, 19.321], [8.823, 6.744, 19.329], [1.265, 8.804, 19.317], [2.639, 1.926, 19.325], [4.008, 3.997, 19.328], [1.947, 5.372, 19.324], [3.323, 7.428, 19.322], [4.711, 0.56, 19.326], [6.082, 2.628, 19.326], [5.393, 6.056, 19.329], [6.763, 8.115, 19.321], [0.917, 1.586, 21.05], [2.299, 3.65, 21.05], [0.227, 5.026, 21.052], [1.6, 7.089, 21.044], [2.989, 0.212, 21.054], [4.361, 2.278, 21.059], [5.732, 4.336, 21.061], [3.671, 5.716, 21.045], [5.045, 7.774, 21.048], [6.422, 0.906, 21.052], [7.794, 2.97, 21.06], [7.102, 6.398, 21.046], [8.481, 8.463, 21.046], [2.635, 1.94, 22.765], [4.013, 3.999, 22.773], [1.956, 5.366, 22.759], [3.335, 7.416, 22.756], [4.711, 0.56, 22.773], [6.081, 2.632, 22.785], [7.452, 4.69, 22.794], [5.387, 6.051, 22.782], [6.76, 8.118, 22.766], [8.134, 1.242, 22.771], [0.575, 3.311, 22.764], [8.814, 6.746, 22.766], [1.256, 8.802, 22.765]]}}, {"contact_face": "(111)", "contact_strains_percent": [2.8, -1.1], "area_angstrom2": 79.8, "formula": "Cd16Ni96Te36Zn16", "electron_barrier_eV": 0.75, "hole_barrier_eV": 0.73, "interface_energy_J_per_m2": 1.29, "rough_electron_barriers_at_the_semiconductors_upper_and_lower_faces_from_the_field_in_its_middle_eV": [0.61, 0.88], "k_mesh": [4, 4, 1], "largest_force_eV_per_angstrom": 0.078, "relaxation_settled": true, "thickest_mixed_layer_angstrom": 0.1, "contact_atoms": 96, "contact_atoms_over_3.6_angstrom_from_the_semiconductors": 51, "structure_from_the_learned_potential": {"lattice_angstrom": [[8.936, 0.0, 0.0], [0.0, 8.936, 0.0], [0.935, 3.439, 38.924]], "species": ["Ni", "Ni", "Ni", "Ni", "Ni", "Ni", "Ni", "Ni", "Ni", "Ni", "Ni", "Ni", "Ni", "Ni", "Ni", "Ni", "Ni", "Ni", "Ni", "Ni", "Ni", "Ni", "Ni", "Ni", "Ni", "Ni", "Te", "Te", "Te", "Te", "Cd", "Cd", "Cd", "Cd", "Te", "Te", "Te", "Te", "Zn", "Zn", "Zn", "Zn", "Te", "Te", "Te", "Te", "Cd", "Cd", "Cd", "Cd", "Te", "Te", "Te", "Te", "Zn", "Zn", "Zn", "Zn", "Te", "Te", "Te", "Te", "Cd", "Cd", "Cd", "Cd", "Te", "Te", "Te", "Te", "Zn", "Zn", "Zn", "Zn", "Te", "Te", "Te", "Te", "Cd", "Cd", "Cd", "Cd", "Te", "Te", "Te", "Te", "Zn", "Zn", "Zn", "Zn", "Te", "Ni", "Te", "Te", "Te", "Ni", "Ni", "Ni", "Ni", "Ni", "Ni", "Ni", "Ni", "Ni", "Ni", "Ni", "Ni", "Ni", "Ni", "Ni", "Ni", "Ni", "Ni", "Ni", "Ni", "Ni", "Ni", "Ni", "Ni", "Ni", "Ni", "Ni", "Ni", "Ni", "Ni", "Ni", "Ni", "Ni", "Ni", "Ni", "Ni", "Ni", "Ni", "Ni", "Ni", "Ni", "Ni", "Ni", "Ni", "Ni", "Ni", "Ni", "Ni", "Ni", "Ni", "Ni", "Ni", "Ni", "Ni", "Ni", "Ni", "Ni", "Ni", "Ni", "Ni", "Ni", "Ni", "Ni", "Ni", "Ni", "Ni", "Ni", "Ni", "Ni"], "cartesian_positions_angstrom": [[6.7, 6.33, -15.504], [5.553, 1.571, -15.482], [0.162, 6.946, -15.478], [6.134, 3.95, -15.496], [1.37, 2.787, -15.442], [7.321, 8.709, -15.468], [3.768, 3.397, -15.45], [7.93, 2.177, -15.463], [8.499, 4.568, -15.475], [4.342, 5.733, -15.462], [4.913, 8.108, -15.434], [2.553, 7.56, -15.411], [1.98, 5.17, -15.401], [0.79, 0.394, -15.375], [3.146, 1.02, -15.346], [5.754, 5.284, -13.51], [1.503, 6.599, -13.465], [5.17, 2.892, -13.479], [8.005, 5.97, -13.484], [6.938, 1.183, -13.476], [7.453, 3.544, -13.477], [6.252, 7.633, -13.471], [2.736, 2.594, -13.401], [3.841, 6.864, -13.402], [0.384, 1.815, -13.38], [2.164, 8.96, -13.188], [4.551, 0.467, -13.207], [0.84, 4.249, -13.202], [8.647, 8.358, -13.165], [3.888, 4.555, -12.184], [6.705, 2.463, -11.177], [6.665, 6.343, -11.171], [2.371, 7.225, -11.05], [2.042, 1.696, -11.039], [0.017, 6.707, -9.389], [4.429, 2.177, -9.347], [8.845, 2.238, -9.275], [4.538, 6.74, -9.246], [-0.029, -0.039, -7.849], [0.023, 4.51, -7.85], [4.497, 0.033, -7.806], [4.448, 4.426, -7.864], [6.702, 8.936, -6.376], [6.702, 4.468, -6.376], [2.234, 0.0, -6.376], [2.234, 4.468, -6.376], [6.702, 6.702, -4.653], [6.702, 2.234, -4.653], [2.234, 6.702, -4.653], [2.234, 2.234, -4.653], [8.936, 6.702, -2.929], [0.0, 2.234, -2.929], [4.468, 6.702, -2.929], [4.468, 2.234, -2.929], [0.0, 0.0, -1.464], [0.0, 4.468, -1.464], [4.468, 0.0, -1.464], [4.468, 4.468, -1.464], [6.702, 8.936, 0.0], [6.702, 4.468, 0.0], [2.234, 0.0, 0.0], [2.234, 4.468, 0.0], [6.702, 6.702, 1.724], [6.702, 2.234, 1.724], [2.234, 6.702, 1.724], [2.234, 2.234, 1.724], [8.936, 6.702, 3.447], [0.0, 2.234, 3.447], [4.468, 6.702, 3.447], [4.468, 2.234, 3.447], [0.0, 0.0, 4.912], [0.0, 4.468, 4.912], [4.468, 0.0, 4.912], [4.468, 4.468, 4.912], [6.702, 8.936, 6.376], [6.702, 4.468, 6.376], [2.234, 0.0, 6.376], [2.234, 4.468, 6.376], [6.522, 6.694, 8.083], [6.795, 2.244, 8.073], [2.313, 6.71, 8.117], [2.263, 2.226, 8.11], [8.859, 6.647, 9.697], [4.554, 2.304, 9.802], [8.971, 2.07, 9.871], [4.438, 6.768, 9.982], [8.619, 4.401, 11.091], [5.113, 0.227, 11.415], [4.4, 4.427, 11.484], [8.609, 8.62, 11.478], [2.57, 1.275, 13.26], [6.802, 0.026, 13.294], [1.464, 5.294, 13.288], [6.246, 6.572, 13.348], [7.497, 2.427, 13.401], [8.024, 4.781, 13.432], [5.051, 1.82, 13.48], [3.852, 5.993, 13.515], [3.293, 3.611, 13.545], [8.62, 7.213, 13.549], [5.614, 4.187, 13.572], [2.04, 7.735, 13.564], [4.379, 8.398, 13.575], [0.251, 0.595, 13.599], [2.215, 2.567, 15.516], [0.46, 4.353, 15.514], [5.797, 7.946, 15.529], [6.382, 1.36, 15.53], [7.591, 6.135, 15.546], [4.61, 3.17, 15.566], [2.832, 4.953, 15.566], [4.006, 0.805, 15.564], [3.415, 7.344, 15.571], [7.002, 3.767, 15.569], [8.159, 8.535, 15.558], [1.025, 6.749, 15.571], [1.622, 0.184, 15.569], [5.19, 5.551, 15.585], [8.789, 1.987, 15.566], [7.15, 7.501, 17.523], [4.771, 6.92, 17.544], [2.392, 6.314, 17.545], [8.948, 5.709, 17.529], [7.746, 0.953, 17.524], [5.362, 0.362, 17.526], [2.984, 8.703, 17.544], [0.598, 8.101, 17.532], [8.36, 3.339, 17.53], [5.966, 2.74, 17.534], [3.577, 2.154, 17.539], [1.203, 1.552, 17.531], [6.564, 5.122, 17.542], [4.178, 4.53, 17.551], [1.798, 3.927, 17.524], [6.722, 8.861, 19.495], [4.338, 8.278, 19.527], [1.962, 7.671, 19.519], [8.516, 7.065, 19.5], [7.322, 2.304, 19.503], [4.931, 1.723, 19.52], [2.557, 1.125, 19.525], [0.177, 0.518, 19.503], [7.926, 4.682, 19.514], [5.534, 4.099, 19.53], [3.151, 3.509, 19.533], [0.777, 2.904, 19.514], [6.13, 6.478, 19.515], [3.748, 5.89, 19.534], [1.374, 5.281, 19.523], [6.288, 1.285, 21.477], [3.907, 0.701, 21.521], [1.536, 0.091, 21.491], [8.087, 8.422, 21.462], [6.896, 3.649, 21.487], [4.504, 3.085, 21.529], [2.129, 2.485, 21.517], [8.681, 1.872, 21.472], [7.499, 6.032, 21.478], [5.104, 5.451, 21.513], [2.733, 4.857, 21.538], [0.356, 4.251, 21.509], [5.702, 7.838, 21.481], [3.319, 7.252, 21.517], [0.943, 6.638, 21.489]]}, "structure_relaxed_in_r2scan": {"lattice_angstrom": [[8.936, 0.0, 0.0], [0.0, 8.936, 0.0], [0.937, 3.491, 39.03]], "species": ["Ni", "Ni", "Ni", "Ni", "Ni", "Ni", "Ni", "Ni", "Ni", "Ni", "Ni", "Ni", "Ni", "Ni", "Ni", "Ni", "Ni", "Ni", "Ni", "Ni", "Ni", "Ni", "Ni", "Ni", "Ni", "Ni", "Te", "Te", "Te", "Te", "Cd", "Cd", "Cd", "Cd", "Te", "Te", "Te", "Te", "Zn", "Zn", "Zn", "Zn", "Te", "Te", "Te", "Te", "Cd", "Cd", "Cd", "Cd", "Te", "Te", "Te", "Te", "Zn", "Zn", "Zn", "Zn", "Te", "Te", "Te", "Te", "Cd", "Cd", "Cd", "Cd", "Te", "Te", "Te", "Te", "Zn", "Zn", "Zn", "Zn", "Te", "Te", "Te", "Te", "Cd", "Cd", "Cd", "Cd", "Te", "Te", "Te", "Te", "Zn", "Zn", "Zn", "Zn", "Te", "Ni", "Te", "Te", "Te", "Ni", "Ni", "Ni", "Ni", "Ni", "Ni", "Ni", "Ni", "Ni", "Ni", "Ni", "Ni", "Ni", "Ni", "Ni", "Ni", "Ni", "Ni", "Ni", "Ni", "Ni", "Ni", "Ni", "Ni", "Ni", "Ni", "Ni", "Ni", "Ni", "Ni", "Ni", "Ni", "Ni", "Ni", "Ni", "Ni", "Ni", "Ni", "Ni", "Ni", "Ni", "Ni", "Ni", "Ni", "Ni", "Ni", "Ni", "Ni", "Ni", "Ni", "Ni", "Ni", "Ni", "Ni", "Ni", "Ni", "Ni", "Ni", "Ni", "Ni", "Ni", "Ni", "Ni", "Ni", "Ni", "Ni", "Ni", "Ni", "Ni"], "cartesian_positions_angstrom": [[6.752, 6.321, -15.542], [5.568, 1.572, -15.523], [0.21, 6.908, -15.486], [6.151, 3.946, -15.538], [1.387, 2.775, -15.525], [7.338, 8.708, -15.504], [3.774, 3.384, -15.504], [7.958, 2.179, -15.517], [8.544, 4.543, -15.484], [4.373, 5.727, -15.502], [4.93, 8.106, -15.469], [2.564, 7.532, -15.432], [1.999, 5.114, -15.476], [0.8, 0.38, -15.423], [3.16, 1.016, -15.374], [5.79, 5.289, -13.543], [1.564, 6.365, -13.486], [5.136, 2.907, -13.512], [8.052, 5.946, -13.507], [6.958, 1.205, -13.521], [7.466, 3.542, -13.52], [6.291, 7.619, -13.516], [2.627, 2.835, -13.453], [3.873, 6.892, -13.452], [0.402, 1.911, -13.488], [2.17, 8.905, -13.243], [4.568, 0.471, -13.149], [0.632, 4.254, -12.446], [8.687, 8.383, -13.117], [3.863, 4.641, -12.241], [6.691, 2.439, -11.187], [6.654, 6.415, -11.172], [2.342, 7.282, -11.054], [2.086, 1.612, -11.09], [0.014, 6.687, -9.366], [4.424, 2.216, -9.362], [8.858, 2.167, -9.288], [4.529, 6.773, -9.254], [-0.028, -0.066, -7.837], [0.02, 4.464, -7.863], [4.495, 0.063, -7.812], [4.448, 4.455, -7.865], [6.702, 8.936, -6.376], [6.702, 4.468, -6.376], [2.234, 0.0, -6.376], [2.234, 4.468, -6.376], [6.702, 6.702, -4.653], [6.702, 2.234, -4.653], [2.234, 6.702, -4.653], [2.234, 2.234, -4.653], [8.936, 6.702, -2.929], [0.0, 2.234, -2.929], [4.468, 6.702, -2.929], [4.468, 2.234, -2.929], [0.0, 0.0, -1.464], [0.0, 4.468, -1.464], [4.468, 0.0, -1.464], [4.468, 4.468, -1.464], [6.702, 8.936, 0.0], [6.702, 4.468, 0.0], [2.234, 0.0, 0.0], [2.234, 4.468, 0.0], [6.702, 6.702, 1.724], [6.702, 2.234, 1.724], [2.234, 6.702, 1.724], [2.234, 2.234, 1.724], [8.936, 6.702, 3.447], [0.0, 2.234, 3.447], [4.468, 6.702, 3.447], [4.468, 2.234, 3.447], [0.0, 0.0, 4.912], [0.0, 4.468, 4.912], [4.468, 0.0, 4.912], [4.468, 4.468, 4.912], [6.702, 8.936, 6.376], [6.702, 4.468, 6.376], [2.234, 0.0, 6.376], [2.234, 4.468, 6.376], [6.486, 6.695, 8.078], [6.803, 2.243, 8.067], [2.282, 6.711, 8.102], [2.266, 2.23, 8.098], [8.827, 6.649, 9.679], [4.56, 2.318, 9.784], [8.981, 2.068, 9.852], [4.394, 6.783, 9.967], [8.629, 4.398, 11.064], [5.11, 0.244, 11.396], [4.384, 4.418, 11.47], [8.562, 8.599, 11.465], [2.539, 1.252, 13.105], [6.789, 0.014, 13.265], [1.463, 5.269, 13.158], [6.253, 6.541, 13.219], [7.484, 2.436, 13.342], [8.028, 4.786, 13.439], [5.032, 1.795, 13.53], [3.855, 5.971, 13.559], [3.293, 3.582, 13.551], [8.614, 7.229, 13.595], [5.588, 4.157, 13.579], [2.048, 7.707, 13.572], [4.372, 8.385, 13.575], [0.231, 0.582, 13.598], [2.219, 2.561, 15.522], [0.454, 4.347, 15.526], [5.792, 7.924, 15.526], [6.38, 1.35, 15.55], [7.59, 6.141, 15.556], [4.607, 3.137, 15.581], [2.83, 4.936, 15.577], [4.004, 0.784, 15.576], [3.409, 7.331, 15.574], [6.994, 3.77, 15.579], [8.146, 8.534, 15.575], [1.03, 6.742, 15.577], [1.62, 0.187, 15.557], [5.197, 5.53, 15.592], [8.782, 1.971, 15.577], [7.15, 7.505, 17.548], [4.772, 6.917, 17.558], [2.395, 6.312, 17.564], [8.949, 5.712, 17.55], [7.752, 0.958, 17.556], [5.372, 0.356, 17.548], [2.986, 8.698, 17.557], [0.6, 8.104, 17.549], [8.364, 3.341, 17.549], [5.974, 2.737, 17.566], [3.586, 2.15, 17.564], [1.208, 1.551, 17.544], [6.572, 5.125, 17.562], [4.189, 4.518, 17.564], [1.8, 3.921, 17.536], [6.742, 8.876, 19.539], [4.351, 8.284, 19.559], [1.972, 7.682, 19.551], [8.525, 7.079, 19.539], [7.34, 2.32, 19.543], [4.944, 1.734, 19.561], [2.57, 1.135, 19.548], [0.194, 0.53, 19.546], [7.937, 4.695, 19.553], [5.544, 4.111, 19.569], [3.162, 3.518, 19.567], [0.791, 2.915, 19.555], [6.138, 6.49, 19.547], [3.764, 5.894, 19.555], [1.386, 5.292, 19.548], [6.312, 1.318, 21.536], [3.932, 0.721, 21.565], [1.56, 0.115, 21.547], [8.11, 8.449, 21.527], [6.913, 3.68, 21.544], [4.521, 3.103, 21.585], [2.149, 2.5, 21.574], [8.709, 1.9, 21.535], [7.512, 6.062, 21.527], [5.121, 5.472, 21.562], [2.752, 4.869, 21.579], [0.372, 4.276, 21.555], [5.721, 7.866, 21.524], [3.343, 7.266, 21.546], [0.957, 6.668, 21.53]]}}], "notes_on_the_results": {"notes": ["in cell 2 the two interfaces together are rich in the semiconductor's anions, as the search could choose among a face's endings and add atoms; a real contact with fewer to draw on could have another barrier", "the search could add or remove atoms at the chemical potentials given, as if from a reservoir, and the interface energy includes what that gained; had the two crystals been their only source, with pure elements left over or the alloy's proportions shifted, the same cells would give 1.43 J/m², or less if those elements reacted in turn", "along (001) this ordered alloy is a stack of pure planes, and the search tried only three of each face's four endings, so which parent compound's layer meets the contact, and a surplus of up to a plane, may come from that limit or from only a slight preference", "the learned potential has no spin; in r²SCAN the moments were started parallel, and some may have turned over; no other start was tried, though another order may lie lower, and the real crystal may be antiferromagnetic or nonmagnetic"]}, "run_times": ["structure search with the learned potential PET-MAD, 5 runs (164 to 214 atoms): 1,076 to 1,538 s each on 16 vCPUs (AMD EPYC).", "r²SCAN relaxation in our DFT code (171 atoms): 570 s on 60 vCPUs (Intel Xeon).", "r²SCAN single point in our DFT code (171 atoms): 16,408 s on 60 vCPUs (AMD EPYC).", "r²SCAN relaxation in our DFT code (164 atoms): 1,179 s on 16 vCPUs (AMD EPYC).", "r²SCAN single point in our DFT code (164 atoms): 884 s on 60 vCPUs (Intel Xeon).", "r²SCAN relaxation of the bulk contact, strained and unstrained, in our DFT code, 2 runs (1 atoms): 35 to 36 s each on 4 vCPUs (AMD EPYC)."]}